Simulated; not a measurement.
{"formula": "SrZn2Bi2", "space_group": "I4/mmm", "property": "optical response and colour of a metal", "method": {"name": "r²SCAN+rVV10", "program": "dft", "known_error": "In our tests on 21 metals, its reflectance near 633 nm missed the measured one by 4 percentage points in the median, but by 19 to 28 in copper, TiN and AuAl₂, and in an earlier test by 38 in VN."}, "notes": ["The spectrum is that of independent particles, without local fields or spin–orbit coupling. The free electrons' damping isn't calculated, but taken as 0.1 eV. The transitions between bands are smeared by 0.1 eV, and their lifetimes, which would smooth peaks and dips, are left out.", "A reflectance is a flat surface's at normal incidence, and the colour is that of its mirror reflection in daylight. They and ε are means over polarisations. The film is free-standing and has that mean ε, and the sunlight is AM1.5G. The sphere is far smaller than the wavelength, and a value for a range is a mean over photon energy. The dip is the lowest clear local minimum from 390 to 750 nm, and its place is only rough.", "The lowest plasmon is taken as the first energy at which ε₁ rises through zero with an ε₂ under 2, or under 5 if that zero is sharp. The strongest peak of energy loss can lie far higher. Over 8 eV ε₁ often grazes zero, so the plasmon can be many eV wide, and another zero could have counted. Its energy hasn't been tested against measurement."], "caution": "The crystal's structure or ground state is in some doubt; see the notes after the results.", "values": {"unscreened_plasma_energy_of_free_electrons_eV": 6.01, "least_unscreened_plasma_energy_over_polarisations_eV": 1.45, "polarisation_of_plasmon_and_onset": "across c", "lowest_plasmon_eV": 11.8, "interband_onset_eV": null, "reflectance_percent": {"450 nm": 57, "550 nm": 55, "633 nm": 51, "650 nm": 51}, "permittivity_at_633_nm": {"ε1": 6.7, "ε2": 19}, "dip_in_reflectance": {"wavelength_nm": 660, "reflectance_percent": 50}, "interband_ε2": {"0.5 eV": 15, "0.75 eV": 16, "1 eV": 14, "1.25 eV": 8.5, "1.5 eV": 10, "2 eV": 19, "3 eV": 15, "5 eV": 5.4}, "colour_CIELAB": {"L*": 79, "a*": -2, "b*": -2, "C*": 2}, "sunlight_absorbed_by_an_opaque_piece_percent": 39, "daylight_through_a_10_nm_film_percent": 22, "width_of_hyperbolic_range_eV": 1.08, "absorption_of_a_small_sphere_in_water_um2_per_um3": {"400 to 700 nm": 14, "700 to 1350 nm": 4.4}, "mean_interband_ε2_from_800_to_2500_nm": 12}, "structure": {"cell": {"a": 5.006, "c": 10.718}, "sites": [["Sr", "2a", 0, 0, 0], ["Zn", "4e", 0, 0, 0.3892], ["Bi", "4d", 0, 0.5, 0.25]], "relaxed_in": "r²SCAN+rVV10", "starting_structure": "a calculated one from the Alexandria database"}, "ground_state": {"method": "r²SCAN+rVV10", "program": "dft", "energy_above_hull_meV_per_atom": 117, "magnetic_order": "none"}, "notes_on_the_results": {"notes": ["The free electrons' plasma energy is 6.01 eV (7.3 across c and 1.5 along c). The plasmon is given for light polarised across c, where the crystal conducts best. With the transitions between bands, the lowest plasmon lies at 11.80 eV, where that polarisation's ε₁ rises through zero and ε₂, with the free electrons' part, is 0.47.", "Up to 8 eV, the mean ε₂ of the transitions between bands has a local peak of 21 at 2.2 eV. For light polarised across c, the ε₂ of the transitions between bands is already over 1 at 0.3 eV, the lowest energy that is looked at, so no onset is given. A clear window, in which it stays under 1 just above the plasmon, is looked for only where the plasmon lies under 5 eV.", "At 633 nm, by axis, ε is −0.77 + 16i across c and 22 + 25i along c. Depending on the polarisation, it reflects 51% across c and 53% along c, a contrast of 2 points.", "Between 0.5 and 5 eV, a small sphere of it in water absorbs with its most prominent peak at 1.81 eV, where its cross-section for each volume is 12 μm² per μm³ and ε is −4.1 + 12i for the polarisation that absorbs most. By 5 eV that cross-section has risen further, to 86. The sphere's plasmon needs ε₁ near −3.5 and a small ε₂.", "From 0.41 eV to 1.49 eV the crystal is hyperbolic: ε₁ is negative for one polarisation and positive for another, and in both larger in size than ε₂. The loss matters least at 0.78 eV, where ε is −75 + 31i across c and 16 + 6.6i along c. Its lower end is set by the positive ε₁, and just beyond it ε is 9.0 + 9.7i along c. Its upper end is set by the negative ε₁, and just beyond it ε is −13 + 13i across c.", "The remaining notes are on the crystal's structure and ground state.", "Another structure of this formula, one built by analogy with a form of SrZn₂Sb₂, in space group P-3m1, lies 60 meV per atom below the crystal."]}, "run_times": {"this_property": ["r²SCAN+rVV10 single point with independent-particle optics (5 atoms, 432 k-points, 76 bands, k·p interpolation between the k-points): 74 s on 4 vCPUs (Intel Xeon)."]}}